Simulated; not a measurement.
{"formula": "C12H12F8I2N2", "space_group": "P2_1/c", "property": "Bader charges", "method": {"name": "r²SCAN+rVV10, with Bader's analysis of the density", "program": "our DFT code", "known_error": "In our tests on over 100 crystals, our DFT code's and VASP's mean charges of an element differed by 0.01 e in the median, and by about 0.3 e at most, in perchlorates, where our DFT code's match a calculation with all the electrons."}, "notes": ["Sites are numbered by element in the order of the structure's list, and are given only where an element's atoms differ by 0.05 e or more.", "A Bader charge is not an oxidation state: in a salt it's usually smaller, and in an alloy it also counts how the atoms share the space.", "Our own script averages the atoms' charges, and gives any maximum of the density on a bond between two like atoms of a non-metal or metalloid to those atoms.", "The values leave out spin–orbit coupling.", "The remaining notes are on the crystal's structure and ground state.", "In a crystal of molecules, the gap in r²SCAN+rVV10 was typically 35 to 45% narrower than by G₀W₀ in our tests.", "With spin–orbit coupling a gap in r²SCAN+rVV10 is usually too narrow, so it needn't be nearer the real one than the gap without."], "caution": "The crystal's structure or ground state is in some doubt; see the notes after the results.", "values": {"mean_charges_e": {"C": 0.59, "H": 0.04, "N": -1.34, "I": 0.23, "F": -0.67}, "charges_of_unlike_sites_e": {"C1": 0.97, "C2": 1.29, "C3": 1.14, "C4": 0.1, "C5": 0.04, "C6": 0.03, "H1": 0.03, "H2": 0.09, "H3": 0.08, "H4": 0.02, "H5": 0.01, "H6": 0.0}, "mean_basin_volumes_Å3": {"C": 7.2, "H": 6.5, "N": 22.2, "I": 43.7, "F": 14.0}}, "structure": {"cell": {"a": 7.73, "b": 6.189, "c": 18.335, "beta": 110.3}, "sites": [["C", "4e", 0.0014, 0.1154, 0.2021], ["C", "4e", 0.1017, 0.0149, 0.528], ["C", "4e", 0.1633, 0.641, 0.0986], ["C", "4e", 0.1926, 0.6485, 0.3416], ["C", "4e", 0.264, 0.5107, 0.4156], ["C", "4e", 0.4626, 0.5684, 0.4633], ["H", "4e", 0.176, 0.5347, 0.4503], ["H", "4e", 0.2115, 0.6794, 0.8557], ["H", "4e", 0.2702, 0.6141, 0.303], ["H", "4e", 0.2544, 0.1601, 0.8993], ["H", "4e", 0.4502, 0.0478, 0.0723], ["H", "4e", 0.4711, 0.7398, 0.4793], ["N", "4e", 0.1564, 0.089, 0.236], ["I", "4e", 0.4514, 0.599, 0.168], ["F", "4e", 0.0583, 0.6039, 0.1426], ["F", "4e", 0.1226, 0.2182, 0.5557], ["F", "4e", 0.1341, 0.6539, 0.573], ["F", "4e", 0.2133, 0.5153, 0.9862]], "relaxed_in": "r²SCAN+rVV10", "starting_structure": "a measured one from the Crystallography Open Database"}, "ground_state": {"method": "r²SCAN+rVV10", "program": "our DFT code", "energy_above_hull_meV_per_atom": 344, "magnetic_order": "none"}, "notes_on_the_results": {"notes": ["The remaining notes are on the crystal's structure and ground state.", "The ground state's band edges weren't searched for again with spin–orbit coupling, so its gap with that may be too wide."]}, "run_times": {"this_property": ["Our DFT code, r²SCAN+rVV10 single point with Bader charges (72 atoms, 50 k-points): 87 s on 16 vCPUs (Intel Xeon)."]}}